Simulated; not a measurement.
{"formula": "La2Fe", "space_group": "Pnma", "property": "Bader charges", "method": {"name": "r²SCAN, with Bader's analysis of the density", "program": "our DFT code", "known_error": "In our tests on over 100 crystals, our DFT code's and VASP's mean charges of an element differed by 0.01 e in the median, and by about 0.3 e at most, in perchlorates, where our DFT code's match a calculation with all the electrons."}, "notes": ["Sites are numbered by element in the order of the structure's list, and are given only where an element's atoms differ by 0.05 e or more.", "A Bader charge is not an oxidation state: in a salt it's usually smaller, and in an alloy it also counts how the atoms share the space.", "Our own script averages the atoms' charges, and gives any maximum of the density on a bond between two like atoms of a non-metal or metalloid to those atoms.", "Electrons between the atoms, as in an electride, count as an atom's unless the density has a maximum there.", "The remaining notes are on the crystal's structure and ground state.", "r²SCAN puts the magnetic metals Cr, Fe and Co too low in energy beside many of their compounds, so one that has been made can seem unstable, most of all where that element is among its competing phases.", "r²SCAN can give a metal moments that are too large, or that the real one lacks, and can choose the wrong order."], "structure": {"cell": {"a": 7.543, "b": 5.175, "c": 8.672}, "sites": [["La", "4c", 0.0289, 0.25, 0.1644], ["La", "4c", 0.1317, 0.25, 0.6026], ["Fe", "4c", 0.2556, 0.25, 0.9088]], "relaxed_in": "r²SCAN", "starting_structure": "a calculated one from the Alexandria database"}, "values": {"mean_charges_e": {"La": 0.79, "Fe": -1.58}, "charges_of_unlike_sites_e": {"La1": 0.84, "La2": 0.75}, "mean_basin_volumes_Å3": {"La": 27.5, "Fe": 29.5}}, "ground_state": {"method": "r²SCAN", "program": "our DFT code", "energy_above_hull_meV_per_atom": 205, "magnetic_order": "antiferromagnetic"}, "run_times": {"this_property": ["Our DFT code, r²SCAN single point with Bader charges (12 atoms, 280 k-points, spin-polarised): 51 s on 16 vCPUs (AMD EPYC)."]}}